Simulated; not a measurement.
{"formula": "CuAuNb2S4", "space_group": "P-3m1", "property": "Mössbauer parameters", "of": {"nucleus": "197Au"}, "method": {"name": "r²SCAN", "program": "dft", "known_error": "Those of linear gold(I) were 11 to 38% too small, and those of square-planar gold(III) up to 1.9 mm/s off, most of all where the measured one is near zero."}, "notes": ["Spin–orbit coupling is left out, which can move the gradients at and beside Au. In our tests it moved some heavy elements' by next to nothing, and Bi's in Bi₂Se₃ by over half.", "The remaining notes are on the crystal's structure and ground state.", "r²SCAN puts Cu's and Ag's filled d levels too high, so such a compound's gap is typically 0.6 to 1.1 eV too narrow, and can close.", "With spin–orbit coupling a gap in r²SCAN is usually too narrow, so it needn't be nearer the real one than the gap without."], "structure": {"cell": {"a": 3.353, "c": 15.095}, "sites": [["Cu", "1a", 0, 0, 0], ["Au", "1b", 0, 0, 0.5], ["Nb", "2d", "1/3", "2/3", 0.2445], ["S", "2c", 0, 0, 0.1418], ["S", "2c", 0, 0, 0.3463]], "relaxed_in": "r²SCAN", "starting_structure": "a calculated one from the Open Quantum Materials Database"}, "values": {"sites": {"Au": {"isomer_shift_mm_per_s": null, "quadrupole_splitting_mm_per_s": -4.31, "Vzz_1e21_V_per_m2": -40.7, "asymmetry": 0, "Vzz_axis": "along c (towards a neighbouring S)"}}}, "ground_state": {"method": "r²SCAN", "program": "dft", "energy_above_hull_meV_per_atom": 56, "magnetic_order": "none"}, "notes_on_the_results": {"notes": ["The parameters are for atoms at rest. Velocities are for the γ ray of 77.3 keV. The splitting has the sign of eQVzz, for the ground level's tabulated quadrupole moment Q of +547 mb (Stone, IAEA, INDC(NDS)-0833, 2021).", "At Au the isomer shift comes out as +1.53 mm/s.", "By Löwdin's projections in the DFT code, Au's d orbitals hold 9.69 electrons, and dxy + dx²−y² − (dxz + dyz)/2 − dz² is +0.24, with z along the axis of Vzz. These counts move charge from anions to cations, so they compare only between sites with like neighbours, and to about 0.03 electron. A positive imbalance makes Vzz more positive, but uneven p orbitals, which aren't counted, often outweigh it.", "The isomer shift is against a source in Pt, from the density at the nucleus by a straight line that is fitted to the measured shifts of 12 sites. It misses those by nearly a fifth of their range, so the shift isn't given as a value."]}, "run_times": {"this_property": ["r²SCAN single point with electric field gradients (8 atoms, 288 k-points): 21 s on 4 vCPUs (Intel Xeon).", "r²SCAN single point (8 atoms, 288 k-points): 11 s on 4 vCPUs (AMD EPYC).", "Together these used 2.1 vCPU-minutes."]}}